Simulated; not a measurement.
{"formula": "C10H24AlN3", "space_group": "P-1", "property": "relaxed structure and formation energy", "method": {"name": "r²SCAN+rVV10", "program": "dft", "known_error": "On molecular and organic crystals with hydrogen in our tests, none with a Hubbard U, it put 14 formation energies 0.1 eV per atom below their measured enthalpies, and made volumes 5% too small, on average. Its competing phases and elements may have used any of our builds. Put on one zero, their energies agreed within 0.13 meV per atom in nine of ten, but about one magnetic run in fifty ended in another state."}, "notes": ["The hull is built from a list of measured and predicted phases of these elements, in the same method. Most of those were relaxed by a learned potential and then loosely by DFT, which in a few left the potential's cell as it was.", "The formation energy leaves out zero-point energy, which matters with so much hydrogen.", "The cohesive energy is relative to free atoms, and not to free molecules.", "An organic compound can lie far above the hull and still keep, since its bonds change only over high barriers.", "The groups are judged by their atoms' distances, and leave out bonds to metals.", "A label such as N1 counts that element's sites, in the structure's order.", "Our list of phases has no other structure of this formula, so none was compared.", "In a crystal of molecules, the gap in r²SCAN+rVV10 was typically 35 to 45% narrower than by G₀W₀ in our tests."], "values": {"formation_energy_eV_per_atom": -0.124, "energy_above_hull_meV_per_atom": 193, "cohesive_energy_eV_per_atom": 4.11, "band_gap_eV": 4.55, "gap_is_direct": true, "least_direct_gap_eV": 4.55, "density_g_per_cm3": 1.2, "volume_Å3_per_atom": 7.74, "magnetic_order": "none", "covalent_groups_of_non_metals_per_formula_unit": {"C6H14N3": 1, "C2H5": 2}, "dimensions_of_bonding": 0, "is_polar": false, "nearest_neighbours_Å": {"H–C": 1.09, "N–C": 1.43, "Al–C": 1.99}, "neighbours": {"N1 and N3": "3 C at 1.43 to 1.47 Å", "N2": "3 C (2 at 1.48 and 1 at 1.54 Å) and 1 Al at 2.01 Å", "H1, H2, H3, H4, H5, H6, H7, H8, H9, H10, H11, H12, H13, H14, H15, H16, H17, H18, H19, H20, H21, H22, H23 and H24": "1 C at 1.09 to 1.11 Å", "Al": "3 C (1 at 1.99, 1 at 2.00 and 1 at 2.04 Å) and 1 N at 2.01 Å [AlC₃N tetrahedron, angles 103 to 117°]", "C1, C3 and C7": "3 H at 1.09 to 1.10 Å and 1 N at 1.45 to 1.48 Å", "C2 and C6": "2 H at 1.09 to 1.11 Å (109° apart) and 2 N at 1.43 to 1.48 Å (N–C–N 112°)", "C4": "1 H at 1.10 Å, 2 N at 1.45 and 1.54 Å (N–C–N 113°) and 1 Al at 2.04 Å", "C5 and C10": "2 H at 1.10 Å (104° apart), 1 C at 1.53 to 1.54 Å and 1 Al at 1.99 to 2.00 Å (C–C–Al 113 to 122°)", "C8 and C9": "3 H at 1.09 to 1.10 Å and 1 C at 1.53 to 1.54 Å"}, "shortest_distances_of_other_pairs_Å": {"Al–Al": 3.7}, "lowest_mixture_of_other_formulas": [{"formula": "CH4", "space_group": "I-43m", "share_of_atoms": 0.592, "formation_energy_eV_per_atom": -0.258, "structure_is_from": "the Materials Project"}, {"formula": "NH3", "space_group": "P2_13", "share_of_atoms": 0.21, "formation_energy_eV_per_atom": -0.365, "structure_is_from": "the Materials Project"}, {"formula": "C", "share_of_atoms": 0.145}, {"formula": "AlN", "space_group": "P6_3mc", "share_of_atoms": 0.053, "formation_energy_eV_per_atom": -1.678, "structure_is_from": "the Materials Project"}], "energy_above_that_mixture_meV_per_atom": 193}, "structure": {"cell": {"a": 8.062, "b": 8.855, "c": 9.568, "alpha": 101.24, "beta": 106.2, "gamma": 109.11}, "sites": [["N", "2i", 0.0099, 0.3597, 0.2856], ["N", "2i", 0.0769, 0.863, 0.6008], ["N", "2i", 0.2591, 0.3325, 0.4736], ["H", "2i", 0.0173, 0.6741, 0.9478], ["H", "2i", 0.0559, 0.5363, 0.169], ["H", "2i", 0.0612, 0.6366, 0.4568], ["H", "2i", 0.0706, 0.1467, 0.8616], ["H", "2i", 0.1029, 0.8108, 0.3853], ["H", "2i", 0.1018, 0.9014, 0.8301], ["H", "2i", 0.1435, 0.0788, 0.3723], ["H", "2i", 0.1826, 0.6087, 0.8929], ["H", "2i", 0.1751, 0.3357, 0.8305], ["H", "2i", 0.2157, 0.2802, 0.2427], ["H", "2i", 0.2107, 0.5138, 0.6265], ["H", "2i", 0.2625, 0.8232, 0.7804], ["H", "2i", 0.2857, 0.8075, 0.5372], ["H", "2i", 0.2493, 0.8939, 0.1944], ["H", "2i", 0.2986, 0.4983, 0.3467], ["H", "2i", 0.3614, 0.359, 0.0922], ["H", "2i", 0.3832, 0.4429, 0.7122], ["H", "2i", 0.3875, 0.1716, 0.026], ["H", "2i", 0.4108, 0.9204, 0.1006], ["H", "2i", 0.4325, 0.5815, 0.6053], ["H", "2i", 0.4211, 0.7154, 0.2557], ["H", "2i", 0.4595, 0.076, 0.2697], ["H", "2i", 0.5012, 0.3519, 0.9814], ["H", "2i", 0.5091, 0.1217, 0.5777], ["Al", "2i", 0.2321, 0.1121, 0.6603], ["C", "2i", 0.036, 0.595, 0.854], ["C", "2i", 0.1165, 0.8119, 0.7412], ["C", "2i", 0.1341, 0.7727, 0.4879], ["C", "2i", 0.1333, 0.1678, 0.4644], ["C", "2i", 0.198, 0.2238, 0.8462], ["C", "2i", 0.2041, 0.3709, 0.3333], ["C", "2i", 0.3215, 0.4741, 0.6108], ["C", "2i", 0.3703, 0.2794, 0.9941], ["C", "2i", 0.4005, 0.9396, 0.2139], ["C", "2i", 0.4985, 0.1474, 0.6912]], "relaxed_in": "r²SCAN+rVV10", "before_relaxation": {"source": "a measured one from the Crystallography Open Database", "space_group": "P-1", "cell": {"a": 8.29, "b": 9.016, "c": 9.744, "alpha": 99.69, "beta": 106.82, "gamma": 110.73}, "sites": [["N", "2i", 0.0119, 0.3624, 0.2921], ["N", "2i", 0.0751, 0.8637, 0.598], ["N", "2i", 0.259, 0.3352, 0.4753], ["H", "2i", 0.0221, 0.6619, 0.9253], ["H", "2i", 0.0474, 0.5259, 0.173], ["H", "2i", 0.063, 0.6562, 0.4648], ["H", "2i", 0.0865, 0.1354, 0.8483], ["H", "2i", 0.0961, 0.8069, 0.3939], ["H", "2i", 0.1022, 0.8828, 0.8163], ["H", "2i", 0.1458, 0.0933, 0.3882], ["H", "2i", 0.1652, 0.6042, 0.8782], ["H", "2i", 0.183, 0.3156, 0.8312], ["H", "2i", 0.2097, 0.297, 0.2555], ["H", "2i", 0.2167, 0.4998, 0.6112], ["H", "2i", 0.2445, 0.8219, 0.7712], ["H", "2i", 0.2638, 0.8103, 0.5288], ["H", "2i", 0.2733, 0.8857, 0.2067], ["H", "2i", 0.2901, 0.4889, 0.3486], ["H", "2i", 0.3487, 0.3228, 0.0725], ["H", "2i", 0.3692, 0.4438, 0.6995], ["H", "2i", 0.3744, 0.1609, 0.0077], ["H", "2i", 0.4147, 0.9176, 0.1211], ["H", "2i", 0.4207, 0.572, 0.6067], ["H", "2i", 0.4302, 0.7275, 0.2668], ["H", "2i", 0.4616, 0.0536, 0.2729], ["H", "2i", 0.4818, 0.3326, 0.9803], ["H", "2i", 0.4957, 0.1221, 0.586], ["Al", "2i", 0.2313, 0.1118, 0.6585], ["C", "2i", 0.036, 0.5905, 0.8461], ["C", "2i", 0.1145, 0.8097, 0.7358], ["C", "2i", 0.1291, 0.7768, 0.4868], ["C", "2i", 0.1331, 0.17, 0.4671], ["C", "2i", 0.2006, 0.2145, 0.8418], ["C", "2i", 0.2029, 0.3746, 0.3363], ["C", "2i", 0.3216, 0.4742, 0.6092], ["C", "2i", 0.3664, 0.262, 0.9889], ["C", "2i", 0.4049, 0.9342, 0.2199], ["C", "2i", 0.4929, 0.1511, 0.6876]]}}, "measured": ["Measured at 100 K: a = 8.290 Å, b = 9.016 Å, c = 9.744 Å, α = 99.69°, β = 106.82° and γ = 110.73° (Kamps et al., Dalton Transactions, 2009; COD 7002372). The relaxed volume is 5.4% smaller. In the measured cell, the relaxed fractional coordinates put every atom but H within 0.15 Å of its measured place, and every H within 0.32 Å. A measured place of H is often rough, above all where it was found with X-rays, which hardly see H and put it too near the atom that it is bonded to."], "notes_on_the_results": {"notes": ["DFT reaches this structure both by itself and after a learned potential has taken the relaxation's first steps. No distortion of lower symmetry was looked for, except any that an order of spins or orbitals brings, so the crystal may be unstable against one.", "Its volume ends 5% smaller than in the measured structure from which it began. The calculation leaves out thermal and zero-point expansion.", "The strongest bonds, judged by their lengths, form separate Al₂C₂₀N₆H₄₈ groups, and the shortest contact between those is H–H at 2.18 Å. Between atoms other than H it is N–C at 3.45 Å.", "The formation energy is relative to N₂ molecules, H₂ molecules, fcc Al and graphite.", "No moments survive from a start with parallel spins.", "The band gap is direct, at Γ."]}, "run_times": {"relaxation_and_ground_state": ["The learned potential PET-MAD, first guess at the structure, which DFT may not use (76 atoms): 29 s on 4 vCPUs (Intel Xeon).", "r²SCAN+rVV10 single point, 2 runs (76 atoms, 3×3×3 k-mesh, spin-polarised): 17 to 19 s each on 16 vCPUs (AMD EPYC).", "r²SCAN+rVV10 relaxation, 4 runs (76 atoms): from 10 s (18 k-points, 2 steps) to 41 s (3×3×3 k-mesh, 12 steps) on 16 vCPUs (AMD EPYC), summing to 99 s.", "r²SCAN+rVV10 single point with band energies, 2 runs (76 atoms, 18 k-points): 10 s (bands at 8 k-points) and 25 s (bands at 76 k-points) on 16 vCPUs (AMD EPYC).", "Together these used 47 vCPU-minutes."]}}